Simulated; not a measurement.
{"material": "amorphous Ga₀.₉Ti₀.₁O₁.₅₅ on InAlAs₂", "family": "amorphous insulators on silicon, germanium and other cubic channels", "design": {"channel": "InAlAs2", "host": "Ga", "guest": "Ti", "share": 0.1, "nitrogen": 0}, "what": "one periodic stack of amorphous Ga₀.₉Ti₀.₁O₁.₅₅ and InAlAs₂(001), with two interfaces", "formula": "Al24Ga58In24Ti6As40O111", "method": "A stack is periodic, with two abrupt interfaces on InAlAs₂(001), and has no native oxide, interlayer, hydrogen or fixed charge. Both of the channel's faces end in Al and In. The insulator has just enough extra anions to take the electrons of the faces' cut bonds. The channel is an unstrained, ordered cell of eight atoms, and not a random alloy. The insulator was melted and quenched between the faces by the learned potential PET-MAD, with every mass set to 25 u, under restraints that keep the channel whole, its back bonds free of anions, the anions apart and the film unpolarised. Then r²SCAN relaxed it for up to about eight steps at one k-point, with the channel's inner planes held, and lined up the two sides by the potentials at their atoms. The insulator's edges are medians over 6 cells of the glass alone, which PET-MAD quenched and r²SCAN relaxed. They are from PBE0 with 1/ε∞ of exact exchange, in one snapshot of PET-MAD's zero-point and 300 K vibrations. The channel's edges are HSE06's at r²SCAN's lattice, with the valence edge raised as spin–orbit coupling raises r²SCAN's. The code is our DFT code, but for the channel's lattice and spin–orbit shift and the glass's ε∞, which are VASP's.", "check_against_measurements": {"summary": "This method failed its check, against internal photoemission from one group on 12 channels and photoemission from seven groups on silicon. Between channels, a change in the insulator's conduction edge over the channel's valence edge was 0.68 eV off (root mean square), where 0.5 was allowed and predicting no change gives 0.70. A change of insulator was 0.69 eV off for electrons, against 0.64, and 0.87 for holes, against 0.92. Without silica, both were about twice as far off as predicting no change. Against internal photoemission, the conduction edges of insulators other than silica lay 0.5 eV too low on silicon, on average, and 0.5 eV too high on germanium. Barriers for holes were 0.7 eV too high on average, and Al₂O₃'s and HfO₂'s on silicon 0.9 to 2.3 eV too high. Nine of the alloy channels weren't compared, SiGe among them. The channel's gap, which the barrier for electrons subtracts, is unchecked, as are the density, the permittivity and the bonds.", "properties": {}}, "caveats": ["The potential feels no long-range field, and it sets where the ions near the interface end up, and so the interface's dipole. Melting eight pairs again in r²SCAN moved their mean barriers by up to 0.7 eV, and the standard errors leave that out.", "A stack has a gap if r²SCAN gives it over 0.3 eV at its one k-point. The others are averaged in, and the mean is unsound if they are the majority.", "By our own rule, a cell is partly crystallised if its cations' strongest Bragg peak is over half a perfect crystal's. Glassy ones have 0.15 to 0.4 of it, and some lie between.", "The hybrid's gaps of these glasses can miss those of real films by about 2 eV either way. Silica's is 9.9 eV against a measured 8.9 (Afanas'ev and Stesmans, 2000)."], "this_stack": {"electron_barrier_ev": 0.465, "hole_barrier_ev": 3.012, "r2scan_gap_at_one_k_point_ev": 1.583}, "mean_of_all_stacks": {"electron_barrier_ev": 0.119, "hole_barrier_ev": 3.359, "percent_with_a_gap": 100.0}, "partly_crystallised": false, "strongest_bragg_peak_of_the_cations": 0.226, "mean_atom_of_the_channel_faces": {"bonds_to_insulator_anions": 2.0, "bonds_to_insulator_cations": 0.312, "bonds_along_the_face": 0.0, "share_with_under_four_bonds": 0.062}, "largest_force_left_ev_angstrom": 0.057, "quench_ps": 14.7, "structure_from_learned_potential": {"lattice_angstrom": [[11.771, 0.0, 0.0], [0.0, 11.771, 0.0], [0.0, 0.0, 33.275]], "sites_fractional": [["Al", 0.0294, 0.0341, 0.4398], ["In", 0.2399, 0.251, 0.4479], ["Al", 0.9828, 0.4671, 0.4464], ["In", 0.2872, 0.7807, 0.4259], ["Al", 0.5006, 0.001, 0.4432], ["In", 0.7492, 0.2509, 0.4371], ["Al", 0.5225, 0.5125, 0.4354], ["In", 0.7402, 0.7305, 0.4454], ["As", 0.1143, 0.3728, 0.3989], ["As", 0.3849, 0.135, 0.401], ["As", 0.1166, 0.8865, 0.3955], ["As", 0.3955, 0.6228, 0.3914], ["As", 0.6247, 0.378, 0.3921], ["As", 0.8886, 0.1244, 0.3962], ["As", 0.6165, 0.8704, 0.3999], ["As", 0.8953, 0.6247, 0.4027], ["Al", 0.0016, 0.2511, 0.3534], ["In", 0.258, 0.0123, 0.3532], ["Al", 0.001, 0.7515, 0.3547], ["In", 0.2466, 0.4965, 0.3536], ["Al", 0.4998, 0.2513, 0.3542], ["In", 0.7486, 0.9961, 0.3547], ["Al", 0.5078, 0.7548, 0.3518], ["In", 0.7611, 0.5096, 0.3532], ["As", 0.1142, 0.125, 0.3095], ["As", 0.3858, 0.375, 0.3095], ["As", 0.1142, 0.625, 0.3095], ["As", 0.3858, 0.875, 0.3095], ["As", 0.6142, 0.125, 0.3095], ["As", 0.8858, 0.375, 0.3095], ["As", 0.6142, 0.625, 0.3095], ["As", 0.8858, 0.875, 0.3095], ["Al", 0.0, 0.0, 0.2653], ["In", 0.25, 0.25, 0.2653], ["Al", 0.0, 0.5, 0.2653], ["In", 0.25, 0.75, 0.2653], ["Al", 0.5, 0.0, 0.2653], ["In", 0.75, 0.25, 0.2653], ["Al", 0.5, 0.5, 0.2653], ["In", 0.75, 0.75, 0.2653], ["As", 0.1142, 0.375, 0.2211], ["As", 0.3858, 0.125, 0.2211], ["As", 0.1142, 0.875, 0.2211], ["As", 0.3858, 0.625, 0.2211], ["As", 0.6142, 0.375, 0.2211], ["As", 0.8858, 0.125, 0.2211], ["As", 0.6142, 0.875, 0.2211], ["As", 0.8858, 0.625, 0.2211], ["Al", 0.0, 0.25, 0.1769], ["In", 0.25, 0.0, 0.1769], ["Al", 0.0, 0.75, 0.1769], ["In", 0.25, 0.5, 0.1769], ["Al", 0.5, 0.25, 0.1769], ["In", 0.75, 0.0, 0.1769], ["Al", 0.5, 0.75, 0.1769], ["In", 0.75, 0.5, 0.1769], ["As", 0.1142, 0.125, 0.1327], ["As", 0.3858, 0.375, 0.1327], ["As", 0.1142, 0.625, 0.1327], ["As", 0.3858, 0.875, 0.1327], ["As", 0.6142, 0.125, 0.1327], ["As", 0.8858, 0.375, 0.1327], ["As", 0.6142, 0.625, 0.1327], ["As", 0.8858, 0.875, 0.1327], ["Al", 0.9991, 0.0017, 0.0872], ["In", 0.2608, 0.2404, 0.0877], ["Al", 0.9911, 0.5036, 0.0878], ["In", 0.2491, 0.7535, 0.0888], ["Al", 0.5014, 0.0032, 0.0871], ["In", 0.7538, 0.2491, 0.0847], ["Al", 0.506, 0.4927, 0.0891], ["In", 0.7537, 0.7472, 0.0868], ["As", 0.1108, 0.3687, 0.05], ["As", 0.4009, 0.1319, 0.0399], ["As", 0.1125, 0.8747, 0.0429], ["As", 0.397, 0.626, 0.0471], ["As", 0.6143, 0.3782, 0.0405], ["As", 0.8953, 0.1252, 0.0395], ["As", 0.6176, 0.8765, 0.047], ["As", 0.8827, 0.6234, 0.0367], ["Al", 0.0324, 0.2412, 0.9967], ["In", 0.2639, 0.9941, 0.0037], ["Al", 0.0267, 0.7326, 0.9962], ["In", 0.2263, 0.5256, 0.0178], ["Al", 0.5597, 0.2235, 0.9895], ["In", 0.7536, 0.9952, 0.9987], ["Al", 0.4964, 0.7627, 0.0024], ["In", 0.7083, 0.5307, 0.9923], ["O", 0.1628, 0.5918, 0.6572], ["Ga", 0.6512, 0.3992, 0.8188], ["O", 0.2088, 0.5608, 0.5485], ["O", 0.3183, 0.8939, 0.7532], ["Ga", 0.9324, 0.8531, 0.5161], ["Ti", 0.0846, 0.0566, 0.5228], ["O", 0.7642, 0.6951, 0.6599], ["Ga", 0.7088, 0.3075, 0.9218], ["Ga", 0.3, 0.9984, 0.8375], ["Ga", 0.4513, 0.3631, 0.5129], ["Ga", 0.6651, 0.8531, 0.7754], ["Ga", 0.4365, 0.2343, 0.5864], ["Ga", 0.2984, 0.7337, 0.8505], ["O", 0.541, 0.4888, 0.5378], ["O", 0.5725, 0.2998, 0.9462], ["O", 0.6505, 0.8148, 0.8304], ["O", 0.7409, 0.734, 0.7489], ["O", 0.1775, 0.7573, 0.5935], ["O", 0.8441, 0.9544, 0.8868], ["Ga", 0.8755, 0.3016, 0.5159], ["O", 0.515, 0.2339, 0.5343], ["Ga", 0.5519, 0.1264, 0.8112], ["Ga", 0.6757, 0.8475, 0.5407], ["O", 0.7206, 0.3364, 0.866], ["O", 0.1334, 0.1402, 0.9834], ["Ga", 0.4559, 0.9287, 0.6514], ["O", 0.4006, 0.96, 0.8783], ["Ga", 0.8659, 0.3258, 0.8426], ["O", 0.1367, 0.8421, 0.6934], ["O", 0.3923, 0.8441, 0.5525], ["Ga", 0.1678, 0.1224, 0.9302], ["Ga", 0.151, 0.5946, 0.6003], ["Ga", 0.8454, 0.7411, 0.7078], ["Ga", 0.0926, 0.4057, 0.7675], ["O", 0.3201, 0.9274, 0.6223], ["O", 0.7672, 0.976, 0.778], ["Ga", 0.762, 0.5505, 0.8879], ["Ga", 0.7994, 0.0041, 0.8341], ["Ga", 0.0787, 0.372, 0.9131], ["Ga", 0.7035, 0.5438, 0.662], ["Ti", 0.7066, 0.039, 0.6063], ["O", 0.0003, 0.9364, 0.5571], ["O", 0.1453, 0.1176, 0.5726], ["O", 0.7681, 0.7025, 0.9047], ["O", 0.5537, 0.9914, 0.6124], ["O", 0.5808, 0.9729, 0.5285], ["Ga", 0.0102, 0.2778, 0.6886], ["Ga", 0.8413, 0.3929, 0.7389], ["O", 0.2114, 0.8688, 0.8381], ["Ti", 0.8946, 0.5808, 0.5409], ["Ga", 0.2289, 0.4805, 0.6925], ["Ga", 0.0667, 0.7102, 0.6744], ["Ga", 0.1061, 0.1995, 0.8524], ["O", 0.3629, 0.618, 0.6062], ["Ti", 0.443, 0.6342, 0.6655], ["O", 0.174, 0.333, 0.6897], ["Ga", 0.9178, 0.9411, 0.7622], ["O", 0.7889, 0.5775, 0.5017], ["O", 0.2068, 0.5052, 0.747], ["O", 0.5955, 0.4484, 0.7666], ["Ga", 0.92, 0.4265, 0.6096], ["Ga", 0.3381, 0.7762, 0.5998], ["Ga", 0.0483, 0.9833, 0.6886], ["O", 0.3738, 0.6939, 0.7074], ["O", 0.3762, 0.3844, 0.5707], ["Ga", 0.8911, 0.8117, 0.9093], ["Ga", 0.1331, 0.6404, 0.5083], ["O", 0.0908, 0.5305, 0.9069], ["O", 0.3208, 0.6887, 0.7932], ["O", 0.8841, 0.5001, 0.86], ["O", 0.907, 0.8999, 0.7087], ["O", 0.4515, 0.4148, 0.4627], ["O", 0.7973, 0.8606, 0.9594], ["O", 0.9739, 0.7849, 0.6323], ["Ga", 0.4874, 0.3672, 0.6673], ["Ga", 0.542, 0.2919, 0.7468], ["Ga", 0.7391, 0.2756, 0.6653], ["O", 0.05, 0.0912, 0.894], ["Ga", 0.5688, 0.6757, 0.8326], ["O", 0.092, 0.754, 0.7781], ["Ga", 0.2293, 0.4015, 0.5459], ["O", 0.526, 0.8829, 0.7532], ["Ga", 0.0609, 0.8221, 0.8295], ["Ga", 0.2867, 0.2202, 0.694], ["O", 0.0967, 0.9979, 0.6348], ["Ga", 0.3103, 0.8639, 0.5071], ["Ga", 0.5492, 0.903, 0.8651], ["O", 0.6029, 0.6155, 0.4604], ["O", 0.2688, 0.7513, 0.9091], ["O", 0.5583, 0.8654, 0.9187], ["O", 0.5769, 0.6087, 0.6975], ["O", 0.2841, 0.3216, 0.5034], ["O", 0.5618, 0.5228, 0.6324], ["O", 0.4692, 0.7775, 0.6386], ["Ga", 0.2448, 0.0652, 0.6132], ["O", 0.8664, 0.1511, 0.8429], ["O", 0.8962, 0.3584, 0.4635], ["Ga", 0.0519, 0.2364, 0.5853], ["O", 0.6227, 0.3357, 0.6968], ["O", 0.0123, 0.7694, 0.9446], ["Ga", 0.4151, 0.7597, 0.7568], ["O", 0.4502, 0.0224, 0.692], ["O", 0.8161, 0.1971, 0.9312], ["O", 0.7624, 0.885, 0.5895], ["O", 0.7414, 0.2401, 0.4984], ["O", 0.5432, 0.6698, 0.7778], ["O", 0.3733, 0.4834, 0.6696], ["O", 0.2374, 0.7368, 0.4861], ["O", 0.6438, 0.5454, 0.8471], ["Ga", 0.1789, 0.6176, 0.7879], ["O", 0.5966, 0.0999, 0.4618], ["O", 0.7846, 0.8301, 0.4999], ["O", 0.9675, 0.6527, 0.7085], ["O", 0.2039, 0.9695, 0.5176], ["O", 0.1156, 0.1281, 0.468], ["Ga", 0.1392, 0.6757, 0.9259], ["O", 0.5309, 0.284, 0.6243], ["O", 0.8479, 0.2668, 0.7047], ["O", 0.6222, 0.0967, 0.9874], ["O", 0.5476, 0.2819, 0.807], ["O", 0.8778, 0.4178, 0.5541], ["O", 0.0951, 0.2613, 0.7879], ["O", 0.2621, 0.0004, 0.9405], ["O", 0.996, 0.5595, 0.5968], ["O", 0.7846, 0.4212, 0.6393], ["O", 0.5515, 0.1294, 0.7537], ["O", 0.0769, 0.9851, 0.7539], ["Ti", 0.4273, 0.0214, 0.7448], ["O", 0.9779, 0.1991, 0.5369], ["O", 0.8006, 0.3671, 0.7924], ["O", 0.7467, 0.1314, 0.6456], ["O", 0.6012, 0.6807, 0.9757], ["Ga", 0.1471, 0.1284, 0.7644], ["O", 0.9439, 0.9183, 0.8154], ["O", 0.8048, 0.6544, 0.5745], ["O", 0.0513, 0.5247, 0.4871], ["O", 0.1931, 0.2581, 0.8999], ["O", 0.1775, 0.6347, 0.8453], ["O", 0.4539, 0.7477, 0.858], ["O", 0.7685, 0.5188, 0.7173], ["O", 0.0116, 0.3219, 0.8637], ["O", 0.717, 0.1186, 0.5635], ["Ti", 0.6415, 0.5855, 0.745], ["Ga", 0.8268, 0.7565, 0.6145], ["O", 0.3023, 0.1832, 0.6415], ["O", 0.012, 0.3375, 0.9592], ["O", 0.9721, 0.2869, 0.631], ["O", 0.1893, 0.0999, 0.8221], ["O", 0.4136, 0.3025, 0.7128], ["Ga", 0.0702, 0.8745, 0.6018], ["O", 0.4164, 0.0464, 0.8052], ["O", 0.1438, 0.6426, 0.9823], ["Ga", 0.4645, 0.9808, 0.5655], ["O", 0.0654, 0.1369, 0.7037], ["Ga", 0.4704, 0.5129, 0.5867], ["O", 0.9966, 0.711, 0.525], ["Ga", 0.3641, 0.8787, 0.9261], ["Ga", 0.6349, 0.5972, 0.5158], ["Ga", 0.8928, 0.1073, 0.8975], ["O", 0.5929, 0.7216, 0.5429], ["Ga", 0.672, 0.7819, 0.9401], ["O", 0.3907, 0.8444, 0.9797], ["Ga", 0.1724, 0.8552, 0.7476], ["O", 0.3933, 0.9037, 0.4616], ["O", 0.9884, 0.7346, 0.8679], ["Ga", 0.025, 0.5721, 0.8554], ["O", 0.7422, 0.4668, 0.9347], ["O", 0.1256, 0.37, 0.5824], ["Ga", 0.63, 0.1358, 0.5153], ["O", 0.9802, 0.9682, 0.4831], ["O", 0.6346, 0.0343, 0.8446], ["O", 0.0522, 0.5184, 0.8025], ["O", 0.3682, 0.0997, 0.572], ["O", 0.2844, 0.1202, 0.7374], ["O", 0.9933, 0.4037, 0.7254]]}, "structure_after_r2scan": {"lattice_angstrom": [[11.771, 0.0, 0.0], [0.0, 11.771, 0.0], [0.0, 0.0, 33.275]], "sites_fractional": [["Al", 0.0255, 0.0315, 0.4421], ["In", 0.2346, 0.2482, 0.4496], ["Al", 0.9742, 0.4673, 0.4482], ["In", 0.2792, 0.7761, 0.4279], ["Al", 0.4905, 0.9969, 0.444], ["In", 0.7481, 0.2498, 0.4384], ["Al", 0.5167, 0.5122, 0.4357], ["In", 0.7334, 0.7305, 0.4462], ["As", 0.1096, 0.3728, 0.4011], ["As", 0.3797, 0.1345, 0.402], ["As", 0.1121, 0.8845, 0.3971], ["As", 0.3901, 0.6229, 0.3921], ["As", 0.622, 0.3763, 0.3938], ["As", 0.8868, 0.1235, 0.3975], ["As", 0.6118, 0.8701, 0.4007], ["As", 0.8908, 0.6256, 0.404], ["Al", 0.0002, 0.2502, 0.354], ["In", 0.2547, 0.009, 0.3537], ["Al", 0.9988, 0.7498, 0.3548], ["In", 0.2434, 0.4937, 0.354], ["Al", 0.4979, 0.2499, 0.3545], ["In", 0.7472, 0.9951, 0.3551], ["Al", 0.5051, 0.7532, 0.3521], ["In", 0.7589, 0.5073, 0.3537], ["As", 0.1142, 0.125, 0.3095], ["As", 0.3858, 0.375, 0.3095], ["As", 0.1142, 0.625, 0.3095], ["As", 0.3858, 0.875, 0.3095], ["As", 0.6142, 0.125, 0.3095], ["As", 0.8858, 0.375, 0.3095], ["As", 0.6142, 0.625, 0.3095], ["As", 0.8858, 0.875, 0.3095], ["Al", 0.0, 0.0, 0.2653], ["In", 0.25, 0.25, 0.2653], ["Al", 0.0, 0.5, 0.2653], ["In", 0.25, 0.75, 0.2653], ["Al", 0.5, 0.0, 0.2653], ["In", 0.75, 0.25, 0.2653], ["Al", 0.5, 0.5, 0.2653], ["In", 0.75, 0.75, 0.2653], ["As", 0.1142, 0.375, 0.2211], ["As", 0.3858, 0.125, 0.2211], ["As", 0.1142, 0.875, 0.2211], ["As", 0.3858, 0.625, 0.2211], ["As", 0.6142, 0.375, 0.2211], ["As", 0.8858, 0.125, 0.2211], ["As", 0.6142, 0.875, 0.2211], ["As", 0.8858, 0.625, 0.2211], ["Al", 0.0, 0.25, 0.1769], ["In", 0.25, 0.0, 0.1769], ["Al", 0.0, 0.75, 0.1769], ["In", 0.25, 0.5, 0.1769], ["Al", 0.5, 0.25, 0.1769], ["In", 0.75, 0.0, 0.1769], ["Al", 0.5, 0.75, 0.1769], ["In", 0.75, 0.5, 0.1769], ["As", 0.1142, 0.125, 0.1327], ["As", 0.3858, 0.375, 0.1327], ["As", 0.1142, 0.625, 0.1327], ["As", 0.3858, 0.875, 0.1327], ["As", 0.6142, 0.125, 0.1327], ["As", 0.8858, 0.375, 0.1327], ["As", 0.6142, 0.625, 0.1327], ["As", 0.8858, 0.875, 0.1327], ["Al", 0.9982, 0.0008, 0.0876], ["In", 0.257, 0.2434, 0.0886], ["Al", 0.9903, 0.5039, 0.0881], ["In", 0.2471, 0.7541, 0.0892], ["Al", 0.5009, 0.0035, 0.0869], ["In", 0.7515, 0.2496, 0.0854], ["Al", 0.5046, 0.4941, 0.0896], ["In", 0.7503, 0.749, 0.0871], ["As", 0.1069, 0.3669, 0.05], ["As", 0.3935, 0.1316, 0.0409], ["As", 0.1079, 0.8715, 0.0432], ["As", 0.3939, 0.6261, 0.0481], ["As", 0.6082, 0.3738, 0.0416], ["As", 0.8896, 0.1221, 0.0409], ["As", 0.6134, 0.8748, 0.0461], ["As", 0.8753, 0.6196, 0.0384], ["Al", 0.0256, 0.2358, 0.9996], ["In", 0.2569, 0.9938, 0.0049], ["Al", 0.0174, 0.7275, 0.999], ["In", 0.2287, 0.519, 0.0183], ["Al", 0.5439, 0.2196, 0.9925], ["In", 0.7484, 0.9969, 0.9977], ["Al", 0.4894, 0.76, 0.0025], ["In", 0.7033, 0.5255, 0.9948], ["O", 0.1478, 0.5812, 0.66], ["Ga", 0.6349, 0.3905, 0.8219], ["O", 0.197, 0.5568, 0.5504], ["O", 0.3008, 0.884, 0.7582], ["Ga", 0.9243, 0.8525, 0.5184], ["Ti", 0.0787, 0.056, 0.5257], ["O", 0.749, 0.69, 0.6626], ["Ga", 0.6909, 0.2974, 0.9243], ["Ga", 0.2872, 0.9788, 0.8398], ["Ga", 0.4445, 0.3641, 0.513], ["Ga", 0.6451, 0.8385, 0.7797], ["Ga", 0.4395, 0.2345, 0.5854], ["Ga", 0.283, 0.7114, 0.8551], ["O", 0.531, 0.4891, 0.5386], ["O", 0.5529, 0.2892, 0.9474], ["O", 0.6182, 0.8058, 0.8347], ["O", 0.7247, 0.7236, 0.7525], ["O", 0.1628, 0.7473, 0.5979], ["O", 0.8313, 0.945, 0.8883], ["Ga", 0.8691, 0.2986, 0.5175], ["O", 0.5114, 0.2361, 0.5344], ["Ga", 0.5368, 0.1185, 0.8143], ["Ga", 0.6664, 0.8444, 0.5428], ["O", 0.7054, 0.3249, 0.8686], ["O", 0.1291, 0.137, 0.9859], ["Ga", 0.4389, 0.9219, 0.6544], ["O", 0.3897, 0.9307, 0.8795], ["Ga", 0.8506, 0.3188, 0.8448], ["O", 0.121, 0.8315, 0.6959], ["O", 0.3805, 0.8376, 0.5552], ["Ga", 0.1531, 0.1162, 0.9323], ["Ga", 0.1373, 0.5798, 0.6028], ["Ga", 0.829, 0.7307, 0.7109], ["Ga", 0.0775, 0.3929, 0.7702], ["O", 0.3073, 0.9245, 0.6231], ["O", 0.7507, 0.9594, 0.7821], ["Ga", 0.7474, 0.5406, 0.8903], ["Ga", 0.7894, 0.9973, 0.8362], ["Ga", 0.0631, 0.3614, 0.9151], ["Ga", 0.6849, 0.5403, 0.6642], ["Ti", 0.6914, 0.033, 0.6093], ["O", 0.9925, 0.9351, 0.5597], ["O", 0.1369, 0.1183, 0.5762], ["O", 0.7606, 0.691, 0.9077], ["O", 0.5409, 0.9801, 0.6165], ["O", 0.5711, 0.9694, 0.5329], ["Ga", 0.9889, 0.2686, 0.6907], ["Ga", 0.8215, 0.384, 0.7413], ["O", 0.1976, 0.8514, 0.8427], ["Ti", 0.8853, 0.5775, 0.5429], ["Ga", 0.213, 0.4702, 0.695], ["Ga", 0.0502, 0.7009, 0.6755], ["Ga", 0.092, 0.1901, 0.8549], ["O", 0.3481, 0.6105, 0.6085], ["Ti", 0.4259, 0.6235, 0.6675], ["O", 0.1541, 0.3242, 0.694], ["Ga", 0.9017, 0.9294, 0.7644], ["O", 0.7799, 0.5746, 0.504], ["O", 0.1918, 0.4933, 0.7498], ["O", 0.5772, 0.4405, 0.7699], ["Ga", 0.897, 0.4221, 0.6121], ["Ga", 0.3221, 0.7693, 0.6021], ["Ga", 0.0339, 0.9746, 0.6906], ["O", 0.3572, 0.6807, 0.7107], ["O", 0.373, 0.3823, 0.573], ["Ga", 0.8816, 0.8025, 0.9112], ["Ga", 0.1213, 0.6389, 0.5107], ["O", 0.0717, 0.5188, 0.9097], ["O", 0.3054, 0.6782, 0.7965], ["O", 0.8688, 0.4888, 0.8623], ["O", 0.8903, 0.8893, 0.7115], ["O", 0.4445, 0.4142, 0.4628], ["O", 0.7949, 0.855, 0.9612], ["O", 0.959, 0.7804, 0.6349], ["Ga", 0.4601, 0.3455, 0.6717], ["Ga", 0.5225, 0.2838, 0.7507], ["Ga", 0.7128, 0.2692, 0.6668], ["O", 0.033, 0.0851, 0.8975], ["Ga", 0.5437, 0.6616, 0.8377], ["O", 0.0775, 0.7427, 0.781], ["Ga", 0.2258, 0.3991, 0.5486], ["O", 0.5085, 0.873, 0.7563], ["Ga", 0.0473, 0.8124, 0.8319], ["Ga", 0.2612, 0.2079, 0.6995], ["O", 0.0861, 0.9894, 0.6377], ["Ga", 0.3013, 0.8615, 0.509], ["Ga", 0.548, 0.9073, 0.8718], ["O", 0.5962, 0.6154, 0.4613], ["O", 0.244, 0.7399, 0.9126], ["O", 0.5619, 0.864, 0.923], ["O", 0.5592, 0.6007, 0.7008], ["O", 0.2789, 0.3212, 0.5055], ["O", 0.549, 0.5333, 0.6331], ["O", 0.4467, 0.7702, 0.6429], ["Ga", 0.235, 0.064, 0.6159], ["O", 0.8531, 0.1433, 0.8452], ["O", 0.8872, 0.358, 0.4654], ["Ga", 0.0471, 0.2412, 0.5883], ["O", 0.5987, 0.3256, 0.7004], ["O", 0.9997, 0.7579, 0.9469], ["Ga", 0.3979, 0.7482, 0.7595], ["O", 0.431, 0.0126, 0.6958], ["O", 0.7919, 0.1801, 0.9342], ["O", 0.7506, 0.8813, 0.5921], ["O", 0.7416, 0.2245, 0.4997], ["O", 0.5278, 0.6625, 0.7819], ["O", 0.3584, 0.4704, 0.6719], ["O", 0.2248, 0.7357, 0.4884], ["O", 0.6328, 0.5361, 0.849], ["Ga", 0.1635, 0.6052, 0.7904], ["O", 0.5847, 0.0923, 0.4649], ["O", 0.7762, 0.8295, 0.5022], ["O", 0.9526, 0.644, 0.7106], ["O", 0.2001, 0.9703, 0.5224], ["O", 0.1108, 0.1254, 0.4709], ["Ga", 0.1208, 0.6597, 0.9299], ["O", 0.5218, 0.2785, 0.628], ["O", 0.8256, 0.2623, 0.7052], ["O", 0.6114, 0.0951, 0.9937], ["O", 0.5304, 0.2736, 0.8105], ["O", 0.8653, 0.4131, 0.5561], ["O", 0.0864, 0.2493, 0.7924], ["O", 0.2478, 0.9936, 0.9409], ["O", 0.9813, 0.5512, 0.5998], ["O", 0.7617, 0.415, 0.6413], ["O", 0.5343, 0.1203, 0.7572], ["O", 0.0613, 0.9748, 0.7557], ["Ti", 0.4115, 0.0107, 0.7485], ["O", 0.9761, 0.2027, 0.5394], ["O", 0.7824, 0.3568, 0.7948], ["O", 0.7276, 0.122, 0.6499], ["O", 0.5964, 0.6746, 0.9783], ["Ga", 0.1332, 0.1125, 0.7708], ["O", 0.9337, 0.9123, 0.8174], ["O", 0.794, 0.6489, 0.577], ["O", 0.0346, 0.5242, 0.491], ["O", 0.1795, 0.2498, 0.9013], ["O", 0.1628, 0.6141, 0.8475], ["O", 0.4297, 0.6932, 0.8702], ["O", 0.7506, 0.5112, 0.7198], ["O", 0.9956, 0.3113, 0.8661], ["O", 0.6962, 0.1215, 0.5685], ["Ti", 0.6238, 0.5768, 0.7482], ["Ga", 0.8125, 0.7513, 0.6169], ["O", 0.2873, 0.1749, 0.6479], ["O", 0.9936, 0.3221, 0.9601], ["O", 0.9598, 0.2866, 0.6329], ["O", 0.1726, 0.0809, 0.8268], ["O", 0.3898, 0.2908, 0.7185], ["Ga", 0.0583, 0.8678, 0.6041], ["O", 0.4018, 0.0383, 0.8095], ["O", 0.1318, 0.6336, 0.986], ["Ga", 0.4521, 0.9744, 0.5692], ["O", 0.0443, 0.1279, 0.7052], ["Ga", 0.4619, 0.5142, 0.5877], ["O", 0.9867, 0.7102, 0.529], ["Ga", 0.3365, 0.8641, 0.9279], ["Ga", 0.626, 0.5963, 0.5165], ["Ga", 0.8766, 0.0993, 0.9], ["O", 0.584, 0.7182, 0.5449], ["Ga", 0.6696, 0.7738, 0.9434], ["O", 0.3804, 0.8388, 0.9801], ["Ga", 0.156, 0.8436, 0.7497], ["O", 0.3839, 0.8997, 0.4633], ["O", 0.9728, 0.7235, 0.8691], ["Ga", 0.0093, 0.5602, 0.8573], ["O", 0.7268, 0.4563, 0.937], ["O", 0.1307, 0.3702, 0.5886], ["Ga", 0.6226, 0.13, 0.5171], ["O", 0.9762, 0.967, 0.4858], ["O", 0.6248, 0.0326, 0.8483], ["O", 0.0334, 0.5065, 0.8041], ["O", 0.3649, 0.1005, 0.5763], ["O", 0.2662, 0.1068, 0.7421], ["O", 0.9743, 0.3883, 0.7299]]}, "definitions": "The barrier for holes is the channel's valence edge less the insulator's, and that for electrons is the insulator's conduction edge less the channel's. By our own rule, the glass's valence edge passes over one filled level for every 20 anions, which in oxides usually puts it 0.2 to 0.7 eV under the highest, and with nitrogen can put it further. Its conduction edge passes over up to as many empty levels that are spread over fewer than ten atoms.", "run_times": ["r²SCAN and HSE06 on the channel's crystal in our DFT code (8 atoms): 322 s on 16 vCPUs (Intel Xeon).", "melt, quench and vibrations of the glass with PET-MAD, 6 runs (120 atoms): 1,070 to 3,274 s each on 4 vCPUs (AMD EPYC, Intel Xeon).", "r²SCAN relaxation of the glass in our DFT code, 6 runs (120 atoms): 166 to 704 s each on 16 vCPUs (AMD EPYC, Intel Xeon).", "levels of the glass in our DFT code, once with HSE06 and twice with dielectric-dependent PBE0, 6 runs (120 atoms): 421 to 1,448 s each on 16 vCPUs (AMD EPYC, Intel Xeon).", "melt and quench of the insulator on the channel with PET-MAD, 10 runs (263 atoms): 583 to 2,825 s each on 16 vCPUs (AMD EPYC, Intel Xeon).", "r²SCAN relaxation of the stack in our DFT code, 10 runs (263 atoms): 262 to 551 s each on 16 vCPUs (AMD EPYC, Intel Xeon)."]}